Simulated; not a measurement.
{"pair": "P–Pb", "atomic_numbers": [15, 82], "series": ["Short-range repulsion between P and another atom", "Short-range repulsion between Pb and another atom"], "about": "The energy of two neutral atoms as they're pushed together, over that of the separate atoms in the same method. It sets how an ion scatters and slows in plasma etching, sputtering and implantation. Each value is that of the lowest electronic state found with the nuclei at rest. A real collision can be too fast to stay in that state, and can eject electrons, and in a solid the neighbours change the last few eV.", "method": "All-electron calculations in PySCF, spin-unrestricted, with scalar relativity (spin-free X2C), Gaussian nuclei, density fitting and no spin–orbit coupling. The basis is Dyall's uncontracted all-electron triple-zeta one, to which we added even-tempered diffuse functions, and d and f functions in its gaps. It has no counterpoise correction. Of the functionals, r²SCAN is the main one, and only ωB97M-V has a term for dispersion.", "search": "At each distance r²SCAN searched the spins and the numbers of filled σ, π, δ and φ orbitals, in the like double-zeta basis, with real orbitals and the symmetry C2v. It moved one electron at a time, tried the neighbouring distances' configurations and orbitals, and tried opposite spins on the two atoms. The other methods ranked up to twelve of its configurations within 2 eV of its lowest, in that basis. Its own lowest few and each of theirs were then run in the triple-zeta basis, where each method gives its lowest. They all start from r²SCAN's orbitals, so they can miss a state that it puts higher or lacks, as where Hartree–Fock would part the two spins further, or slide into another of the same symmetry. No solution's stability was tested, so one may be a saddle point, and too high. For each free atom, up to eight within 2 eV were run in every method. A d-block atom was also run from every high-spin filling of its s and d orbitals, and of their hybrids. Under about 100 eV, Hartree–Fock then made a like search of its own for the pair, and gives the lower of its two results. MP2 and CCSD(T) weren't run on that search's states.", "correlated_methods": "CCSD(T) is unrestricted MP2 in the triple-zeta basis, plus the difference between CCSD(T) and MP2 in the double-zeta one, without its highest empty orbitals. For the pair it's the lowest over the configurations that are lowest in r²SCAN, ωB97M-V or MP2. A run with an amplitude over 0.6 has broken down, and isn't counted, for the pair or for an atom. CCSD(T) also needs the same Hartree–Fock determinant in both bases. So under 100 eV it isn't given where a jump in the difference between their MP2 correlation energies suggests otherwise, as at about 0.2% of points. MP2 and CCSD(T) correlate the outer 19 of the 97 electrons, and are given only at distances where a gap still lies between those and the rest. In MP2 tests of four heavy pairs that freeze shallow shells, that raised the repulsion by up to 4% at 20 to 110 eV, and by up to 16% at a few eV.", "formulas": "ZBL, Kr–C and Molière aren't calculations of this pair. They're the general screened Coulomb formulas that simulators of sputtering and implantation use, with the last two on Firsov's screening length, as in SDTrimSP's manual (Mutzke et al., report IPP 2019-02).", "numerical_checks": "A sample of 89 pairs was searched again, about twice as widely. Atoms with open d shells are the hardest to search, and there is one such atom in 39 of those pairs, and two in 14. Of the sample's 1845 distances, the second search was over 0.05 eV lower at 5 (at worst by 0.08 eV, for Mg–La at 2.2 Å, or 4% of its energy of 2.11 eV), and the first at 4 (at worst by 0.12 eV, for Br–Zr at 2 Å, or 7.1% of its energy of -1.67 eV). At 24 test geometries of 12 pairs, a much finer grid, exact integrals on the same density, and dropping fewer nearly dependent functions each moved r²SCAN's repulsion by at most 0.004 eV, and at most 0.7%.", "lab_check": "This sort of pair hasn't been checked against measurements, which we have only for pairs of noble gases. Pairs of noble gases missed our check against 26 curves of 14 pairs, which were fitted to the scattering of fast beams between 1954 and 1974, and mostly come from one review (Leonas, Sov. Phys. Usp. 15, 266 (1973)). At the middles of those curves, from 0.4 to 78 eV, r²SCAN's closest approach is off by a mean 5.4% (the mark was 5%, the signed mean is +3.7% and the worst 13%), CCSD(T)'s by 5.4% and the ZBL formula's by 9.7%. In its changes between pairs, of a mean 0.61 Å, r²SCAN is off by 21% (the mark was a third), with the right sign in 219 of the 222 over 0.1 Å.", "doubts": ["All the methods lack spin–orbit coupling, which is strong in Pb. In rough tests of six pairs with W, Pt, Pb or Bi (smeared r²SCAN without spin, in the double-zeta basis), it raised the repulsion by 8 to 48% at 2 to 5 eV, and moved it by up to 5% near 35 eV, and by at most 0.6% over 200 eV. So the last few eV are probably too low, and the free atom's spin needn't be the real one's."], "free_atoms_in_r²SCAN": {"P": {"spin": 3, "highest_filled_level_eV": -6.68}, "Pb": {"spin": 2, "highest_filled_level_eV": -4.2}}, "energies_eV": [{"distance_Å": 0.3, "r²SCAN": 7294.8, "LDA": 7277.4, "PBE0": 7291.3, "ωB97M-V": 7294.5, "Hartree–Fock": 7304.8, "ZBL": 7794.4, "Kr–C": 7211.2, "Molière": 7643.3}, {"distance_Å": 0.35, "r²SCAN": 4932.2, "LDA": 4916.6, "PBE0": 4929.2, "ωB97M-V": 4932.4, "Hartree–Fock": 4942.3, "ZBL": 5239.9, "Kr–C": 4829.1, "Molière": 5353.0}, {"distance_Å": 0.4, "r²SCAN": 3444.1, "LDA": 3430.5, "PBE0": 3441.7, "ωB97M-V": 3444.6, "Hartree–Fock": 3453.8, "ZBL": 3644.8, "Kr–C": 3338.9, "Molière": 3866.4}, {"distance_Å": 0.45, "r²SCAN": 2457.6, "LDA": 2446.4, "PBE0": 2455.8, "ωB97M-V": 2458.1, "Hartree–Fock": 2465.1, "ZBL": 2605.5, "Kr–C": 2368.9, "Molière": 2854.7}, {"distance_Å": 0.5, "r²SCAN": 1793.1, "LDA": 1783.2, "PBE0": 1791.5, "ωB97M-V": 1793.2, "Hartree–Fock": 1799.2, "MP2": 1796.1, "CCSD(T)": 1796.5, "ZBL": 1904.6, "Kr–C": 1717.0, "Molière": 2142.1}, {"distance_Å": 0.6, "r²SCAN": 1018.8, "LDA": 1010.6, "PBE0": 1017.6, "ωB97M-V": 1018.7, "Hartree–Fock": 1025.4, "MP2": 1021.0, "CCSD(T)": 1021.7, "ZBL": 1072.1, "Kr–C": 949.7, "Molière": 1248.1}, {"distance_Å": 0.7, "r²SCAN": 614.0, "LDA": 607.3, "PBE0": 613.2, "ωB97M-V": 614.0, "Hartree–Fock": 620.3, "MP2": 616.4, "CCSD(T)": 617.0, "ZBL": 636.0, "Kr–C": 553.8, "Molière": 750.5}, {"distance_Å": 0.8, "r²SCAN": 374.4, "LDA": 369.0, "PBE0": 373.8, "ωB97M-V": 374.3, "Hartree–Fock": 379.5, "MP2": 375.9, "CCSD(T)": 376.5, "ZBL": 392.3, "Kr–C": 335.7, "Molière": 461.2}, {"distance_Å": 0.9, "r²SCAN": 231.4, "LDA": 227.3, "PBE0": 231.1, "ωB97M-V": 231.4, "Hartree–Fock": 235.5, "MP2": 232.2, "CCSD(T)": 232.8, "ZBL": 249.4, "Kr–C": 209.4, "Molière": 288.0}, {"distance_Å": 1.0, "r²SCAN": 146.4, "LDA": 143.1, "PBE0": 146.2, "ωB97M-V": 146.4, "Hartree–Fock": 150.0, "MP2": 146.7, "CCSD(T)": 147.3, "ZBL": 162.6, "Kr–C": 133.4, "Molière": 182.2}, {"distance_Å": 1.1, "r²SCAN": 94.74, "LDA": 91.91, "PBE0": 94.63, "ωB97M-V": 94.74, "Hartree–Fock": 98.11, "MP2": 94.8, "CCSD(T)": 95.38, "ZBL": 108.3, "Kr–C": 86.43, "Molière": 116.4}, {"distance_Å": 1.2, "r²SCAN": 62.13, "LDA": 59.65, "PBE0": 62.08, "ωB97M-V": 62.12, "Hartree–Fock": 65.43, "MP2": 62.1, "CCSD(T)": 62.67, "ZBL": 73.54, "Kr–C": 56.68, "Molière": 74.97}, {"distance_Å": 1.3, "r²SCAN": 40.76, "LDA": 38.55, "PBE0": 40.74, "ωB97M-V": 40.74, "Hartree–Fock": 44.02, "MP2": 40.7, "CCSD(T)": 41.26, "ZBL": 50.81, "Kr–C": 37.53, "Molière": 48.63}, {"distance_Å": 1.4, "r²SCAN": 26.35, "LDA": 24.34, "PBE0": 26.35, "ωB97M-V": 26.32, "Hartree–Fock": 29.55, "MP2": 26.29, "CCSD(T)": 26.83, "ZBL": 35.67, "Kr–C": 25.05, "Molière": 31.74}, {"distance_Å": 1.5, "r²SCAN": 16.48, "LDA": 14.66, "PBE0": 16.49, "ωB97M-V": 16.45, "Hartree–Fock": 19.61, "MP2": 16.44, "CCSD(T)": 16.93, "ZBL": 25.41, "Kr–C": 16.82, "Molière": 20.82}, {"distance_Å": 1.6, "r²SCAN": 9.705, "LDA": 8.045, "PBE0": 9.735, "ωB97M-V": 9.691, "Hartree–Fock": 12.75, "MP2": 9.685, "CCSD(T)": 10.12, "ZBL": 18.34, "Kr–C": 11.35, "Molière": 13.72}, {"distance_Å": 1.8, "r²SCAN": 2.03, "LDA": 0.615, "PBE0": 2.081, "ωB97M-V": 2.066, "Hartree–Fock": 4.917, "MP2": 2.044, "CCSD(T)": 2.376, "ZBL": 9.901, "Kr–C": 5.241, "Molière": 6.021}, {"distance_Å": 2.0, "r²SCAN": -1.197, "LDA": -2.458, "PBE0": -1.132, "ωB97M-V": -1.105, "Hartree–Fock": 1.587, "MP2": -1.145, "CCSD(T)": -0.911, "ZBL": 5.559, "Kr–C": 2.451, "Molière": 2.676}, {"distance_Å": 2.2, "r²SCAN": -2.248, "LDA": -3.419, "PBE0": -2.197, "ωB97M-V": -2.218, "Hartree–Fock": 0.051, "MP2": -2.176, "CCSD(T)": -2.046, "ZBL": 3.22, "Kr–C": 1.159, "Molière": 1.202}], "closest_approach": {"about": "The turning point of a head-on collision with that energy in the centre-of-mass frame, by interpolating each method's energies.", "values": [{"energy_eV": 1, "distance_Å": {"r²SCAN": 1.846, "LDA": 1.784, "PBE0": 1.849, "ωB97M-V": 1.849, "Hartree–Fock": 2.046, "MP2": 1.847, "CCSD(T)": 1.863, "ZBL": 2.658, "Kr–C": 2.24, "Molière": 2.246}, "formulas'_errors_in_%_of_r²SCAN's_distance": {"ZBL": 44.0, "Kr–C": 21.3, "Molière": 21.7}, "of_the_methods_but_Hartree–Fock": {"spread_in_%_of_r²SCAN's_distance": 4.3, "against_ZBL": "all stop the atoms closer together"}}, {"energy_eV": 3, "distance_Å": {"r²SCAN": 1.763, "LDA": 1.715, "PBE0": 1.764, "ωB97M-V": 1.763, "Hartree–Fock": 1.901, "MP2": 1.763, "CCSD(T)": 1.776, "ZBL": 2.227, "Kr–C": 1.947, "Molière": 1.972}, "formulas'_errors_in_%_of_r²SCAN's_distance": {"ZBL": 26.3, "Kr–C": 10.4, "Molière": 11.9}, "of_the_methods_but_Hartree–Fock": {"spread_in_%_of_r²SCAN's_distance": 3.4, "against_ZBL": "all stop the atoms closer together"}}, {"energy_eV": 10, "distance_Å": {"r²SCAN": 1.595, "LDA": 1.566, "PBE0": 1.595, "ωB97M-V": 1.594, "Hartree–Fock": 1.653, "MP2": 1.594, "CCSD(T)": 1.602, "ZBL": 1.797, "Kr–C": 1.633, "Molière": 1.676}, "formulas'_errors_in_%_of_r²SCAN's_distance": {"ZBL": 12.7, "Kr–C": 2.4, "Molière": 5.1}, "of_the_methods_but_Hartree–Fock": {"spread_in_%_of_r²SCAN's_distance": 2.3, "against_ZBL": "all stop the atoms closer together"}}, {"energy_eV": 30, "distance_Å": {"r²SCAN": 1.371, "LDA": 1.355, "PBE0": 1.371, "ωB97M-V": 1.371, "Hartree–Fock": 1.396, "MP2": 1.37, "CCSD(T)": 1.375, "ZBL": 1.451, "Kr–C": 1.355, "Molière": 1.413}, "formulas'_errors_in_%_of_r²SCAN's_distance": {"ZBL": 5.8, "Kr–C": -1.1, "Molière": 3.1}, "of_the_methods_but_Hartree–Fock": {"spread_in_%_of_r²SCAN's_distance": 1.4, "against_ZBL": "all stop the atoms closer together"}}, {"energy_eV": 100, "distance_Å": {"r²SCAN": 1.087, "LDA": 1.081, "PBE0": 1.087, "ωB97M-V": 1.087, "Hartree–Fock": 1.095, "MP2": 1.088, "CCSD(T)": 1.089, "ZBL": 1.12, "Kr–C": 1.066, "Molière": 1.134}, "formulas'_errors_in_%_of_r²SCAN's_distance": {"ZBL": 3.0, "Kr–C": -2.0, "Molière": 4.3}, "of_the_methods_but_Hartree–Fock": {"spread_in_%_of_r²SCAN's_distance": 0.8, "against_ZBL": "all stop the atoms closer together"}}, {"energy_eV": 300, "distance_Å": {"r²SCAN": 0.846, "LDA": 0.842, "PBE0": 0.845, "ωB97M-V": 0.846, "Hartree–Fock": 0.849, "MP2": 0.846, "CCSD(T)": 0.847, "ZBL": 0.858, "Kr–C": 0.823, "Molière": 0.891}, "formulas'_errors_in_%_of_r²SCAN's_distance": {"ZBL": 1.5, "Kr–C": -2.6, "Molière": 5.4}, "of_the_methods_but_Hartree–Fock": {"spread_in_%_of_r²SCAN's_distance": 0.5, "against_ZBL": "all stop the atoms closer together"}}, {"energy_eV": 1000, "distance_Å": {"r²SCAN": 0.604, "LDA": 0.602, "PBE0": 0.603, "ωB97M-V": 0.603, "Hartree–Fock": 0.605, "MP2": 0.604, "CCSD(T)": 0.604, "ZBL": 0.613, "Kr–C": 0.591, "Molière": 0.643}, "formulas'_errors_in_%_of_r²SCAN's_distance": {"ZBL": 1.5, "Kr–C": -2.1, "Molière": 6.5}, "of_the_methods_but_Hartree–Fock": {"spread_in_%_of_r²SCAN's_distance": 0.3, "against_ZBL": "all stop the atoms closer together"}}, {"energy_eV": 3000, "distance_Å": {"r²SCAN": 0.4201, "LDA": 0.4195, "PBE0": 0.42, "ωB97M-V": 0.4201, "Hartree–Fock": 0.4205, "ZBL": 0.4286, "Kr–C": 0.4152, "Molière": 0.4416}, "formulas'_errors_in_%_of_r²SCAN's_distance": {"ZBL": 2.0, "Kr–C": -1.2, "Molière": 5.1}, "of_the_methods_but_Hartree–Fock": {"spread_in_%_of_r²SCAN's_distance": 0.2, "against_ZBL": "all stop the atoms closer together"}}]}, "momentum_transfer_cross_section": {"about": "The classical scattering integral of 1 − cos θ over the impact area, at that energy in the centre-of-mass frame, by our own quadrature. A calculated curve counts only where it's positive, so the pair's attraction is left out. The nuclear stopping is the energy that the moving atom loses to one at rest, integrated over the impact area, and so is that area times half its loss in a head-on collision. It's for the elements' mean masses, and leaves out electronic stopping.", "values": [{"energy_eV": 100, "area_Å²": {"r²SCAN": 4.35, "LDA": 4.29, "PBE0": 4.35, "ωB97M-V": 4.35, "Hartree–Fock": 4.42, "MP2": 4.35, "CCSD(T)": 4.37, "ZBL": 4.61, "Kr–C": 4.14, "Molière": 4.62}, "formulas'_errors_in_%_of_r²SCAN's_area": {"ZBL": 5.8, "Kr–C": -4.9, "Molière": 6.2}, "nuclear_stopping": {"P on Pb": {"energy_in_the_laboratory_eV": 115, "eV_Å²": {"r²SCAN": 113.0, "ZBL": 120.0}}, "Pb on P": {"energy_in_the_laboratory_eV": 769, "eV_Å²": {"r²SCAN": 758.0, "ZBL": 802.0}}}}, {"energy_eV": 300, "area_Å²": {"r²SCAN": 2.68, "LDA": 2.66, "PBE0": 2.68, "ωB97M-V": 2.68, "Hartree–Fock": 2.7, "MP2": 2.69, "CCSD(T)": 2.69, "ZBL": 2.78, "Kr–C": 2.55, "Molière": 2.95}, "formulas'_errors_in_%_of_r²SCAN's_area": {"ZBL": 3.4, "Kr–C": -5.1, "Molière": 9.9}, "nuclear_stopping": {"P on Pb": {"energy_in_the_laboratory_eV": 345, "eV_Å²": {"r²SCAN": 209.0, "ZBL": 217.0}}, "Pb on P": {"energy_in_the_laboratory_eV": 2307, "eV_Å²": {"r²SCAN": 1400.0, "ZBL": 1450.0}}}}, {"energy_eV": 1000, "area_Å²": {"r²SCAN": 1.44, "LDA": 1.44, "PBE0": 1.44, "ωB97M-V": 1.44, "Hartree–Fock": 1.45, "MP2": 1.45, "CCSD(T)": 1.45, "ZBL": 1.47, "Kr–C": 1.36, "Molière": 1.62}, "formulas'_errors_in_%_of_r²SCAN's_area": {"ZBL": 2.0, "Kr–C": -5.5, "Molière": 12.2}, "nuclear_stopping": {"P on Pb": {"energy_in_the_laboratory_eV": 1149, "eV_Å²": {"r²SCAN": 375.0, "ZBL": 383.0}}, "Pb on P": {"energy_in_the_laboratory_eV": 7690, "eV_Å²": {"r²SCAN": 2510.0, "ZBL": 2560.0}}}}, {"energy_eV": 3000, "area_Å²": {"r²SCAN": 0.726, "LDA": 0.724, "PBE0": 0.726, "ωB97M-V": 0.726, "Hartree–Fock": 0.728, "ZBL": 0.752, "Kr–C": 0.704, "Molière": 0.819}, "formulas'_errors_in_%_of_r²SCAN's_area": {"ZBL": 3.6, "Kr–C": -3.1, "Molière": 12.8}, "nuclear_stopping": {"P on Pb": {"energy_in_the_laboratory_eV": 3448, "eV_Å²": {"r²SCAN": 567.0, "ZBL": 587.0}}, "Pb on P": {"energy_in_the_laboratory_eV": 23069, "eV_Å²": {"r²SCAN": 3790.0, "ZBL": 3930.0}}}}]}, "electronic_states": {"about": "In r²SCAN. The screening is the energy as a share of the bare nuclei's repulsion. The spin is the excess of electrons with one spin over those with the other, or 2S. Where S² is well over S(S + 1), the determinant mixes several spin states, and its spin needn't be the true ground state's. Other methods' spins are given where their lowest configuration's differs. A dipole is positive if the second atom's end is. The next configuration's energy is over the lowest's, and is given only where one that was run lies within 1 eV. It has to differ in its numbers of σ, π, δ or φ electrons, or of doubly filled orbitals.", "values": [{"distance_Å": 0.3, "screening": 0.124, "electrons": "35 σ, 40 π, 18 δ, 4 φ", "spin": 3, "S²": 3.75, "highest_filled_level_eV": -2.3, "dipole_D": 1.0, "spin_in_other_methods": {"PBE0": 1, "ωB97M-V": 1, "Hartree–Fock": 1}, "next_configuration_eV": 0.25, "starts_tried": 16}, {"distance_Å": 0.35, "screening": 0.0975, "electrons": "35 σ, 40 π, 18 δ, 4 φ", "spin": 3, "S²": 3.76, "highest_filled_level_eV": -2.29, "dipole_D": 2.01, "spin_in_other_methods": {"Hartree–Fock": 1}, "next_configuration_eV": 0.7, "starts_tried": 20}, {"distance_Å": 0.4, "screening": 0.0778, "electrons": "35 σ, 40 π, 18 δ, 4 φ", "spin": 3, "S²": 3.76, "highest_filled_level_eV": -2.11, "dipole_D": 2.64, "next_configuration_eV": 0.84, "starts_tried": 23}, {"distance_Å": 0.45, "screening": 0.0624, "electrons": "35 σ, 41 π, 17 δ, 4 φ", "spin": 3, "S²": 3.75, "highest_filled_level_eV": -2.6, "dipole_D": 1.11, "spin_in_other_methods": {"LDA": 1, "ωB97M-V": 1}, "next_configuration_eV": 0.39, "starts_tried": 23}, {"distance_Å": 0.5, "screening": 0.0506, "electrons": "35 σ, 42 π, 16 δ, 4 φ", "spin": 3, "S²": 3.76, "highest_filled_level_eV": -3.0, "dipole_D": -1.05, "spin_in_other_methods": {"LDA": 1, "PBE0": 1, "ωB97M-V": 1, "MP2": 1, "CCSD(T)": 1}, "next_configuration_eV": 0.01, "starts_tried": 19}, {"distance_Å": 0.6, "screening": 0.0345, "electrons": "37 σ, 40 π, 16 δ, 4 φ", "spin": 1, "S²": 0.76, "highest_filled_level_eV": -2.84, "dipole_D": 0.6, "next_configuration_eV": 0.7, "starts_tried": 12}, {"distance_Å": 0.7, "screening": 0.0243, "electrons": "37 σ, 40 π, 16 δ, 4 φ", "spin": 1, "S²": 0.75, "highest_filled_level_eV": -3.64, "dipole_D": -1.06, "starts_tried": 7}, {"distance_Å": 0.8, "screening": 0.0169, "electrons": "37 σ, 40 π, 16 δ, 4 φ", "spin": 1, "S²": 0.75, "highest_filled_level_eV": -3.17, "dipole_D": 1.31, "starts_tried": 6}, {"distance_Å": 0.9, "screening": 0.0118, "electrons": "37 σ, 40 π, 16 δ, 4 φ", "spin": 1, "S²": 0.75, "highest_filled_level_eV": -3.33, "dipole_D": 1.46, "starts_tried": 6}, {"distance_Å": 1.0, "screening": 0.00827, "electrons": "37 σ, 40 π, 16 δ, 4 φ", "spin": 1, "S²": 0.76, "highest_filled_level_eV": -3.59, "dipole_D": 1.14, "starts_tried": 6}, {"distance_Å": 1.1, "screening": 0.00588, "electrons": "37 σ, 40 π, 16 δ, 4 φ", "spin": 1, "S²": 0.76, "highest_filled_level_eV": -3.82, "dipole_D": 0.85, "starts_tried": 6}, {"distance_Å": 1.2, "screening": 0.00421, "electrons": "37 σ, 40 π, 16 δ, 4 φ", "spin": 1, "S²": 0.76, "highest_filled_level_eV": -4.06, "dipole_D": 0.66, "starts_tried": 8}, {"distance_Å": 1.3, "screening": 0.00299, "electrons": "37 σ, 40 π, 16 δ, 4 φ", "spin": 1, "S²": 0.76, "highest_filled_level_eV": -4.34, "dipole_D": 0.61, "starts_tried": 8}, {"distance_Å": 1.4, "screening": 0.00208, "electrons": "37 σ, 40 π, 16 δ, 4 φ", "spin": 1, "S²": 0.76, "highest_filled_level_eV": -4.67, "dipole_D": 0.67, "starts_tried": 8}, {"distance_Å": 1.5, "screening": 0.0014, "electrons": "37 σ, 40 π, 16 δ, 4 φ", "spin": 1, "S²": 0.76, "highest_filled_level_eV": -5.02, "dipole_D": 0.84, "starts_tried": 10}, {"distance_Å": 1.6, "screening": 0.000877, "electrons": "37 σ, 40 π, 16 δ, 4 φ", "spin": 1, "S²": 0.76, "highest_filled_level_eV": -5.37, "dipole_D": 1.05, "starts_tried": 8}, {"distance_Å": 1.8, "screening": 0.000206, "electrons": "37 σ, 40 π, 16 δ, 4 φ", "spin": 1, "S²": 0.76, "highest_filled_level_eV": -5.98, "dipole_D": 1.55, "starts_tried": 8}, {"distance_Å": 2.0, "screening": -0.000135, "electrons": "37 σ, 40 π, 16 δ, 4 φ", "spin": 1, "S²": 0.76, "highest_filled_level_eV": -6.01, "dipole_D": 2.08, "next_configuration_eV": 0.68, "starts_tried": 12}, {"distance_Å": 2.2, "screening": -0.000279, "electrons": "37 σ, 40 π, 16 δ, 4 φ", "spin": 1, "S²": 0.76, "highest_filled_level_eV": -5.65, "dipole_D": 2.62, "next_configuration_eV": 0.05, "starts_tried": 24}]}, "convergence_with_the_basis": [{"distance_Å": 0.4, "r²SCAN_eV": {"double_zeta": 3475.7, "triple_zeta": 3444.1, "quadruple_zeta": 3440.2}, "triple_over_quadruple_in_%": 0.1}, {"distance_Å": 0.8, "r²SCAN_eV": {"double_zeta": 379.1, "triple_zeta": 374.4, "quadruple_zeta": 373.5}, "triple_over_quadruple_in_%": 0.2}, {"distance_Å": 1.4, "r²SCAN_eV": {"double_zeta": 27.03, "triple_zeta": 26.35, "quadruple_zeta": 26.25}, "triple_over_quadruple_in_%": 0.4}, {"distance_Å": 1.8, "r²SCAN_eV": {"double_zeta": 2.203, "triple_zeta": 2.03, "quadruple_zeta": 1.998}, "triple_over_quadruple_in_%": 1.6}], "against_VASP": {"about": "How close VASP's PAW files can come. These are other runs than those above: r²SCAN without spin and with Fermi smearing of 0.3 eV, for the pair and its atoms, so that both codes treat spin and occupations alike. The values are free energies. VASP had its PBE-made files, a cubic box of 11 Å and the stated cutoff. Its error is against PySCF with all electrons, and includes those of its frozen cores, its overlapping spheres, its cutoff and its box, and that of PySCF's basis. The box's reached 3.5% in tests with Cs, at 3 eV. VASP's error is given as a percentage only where the all-electron repulsion is over 3 eV. A null is a run that didn't converge or finish, as VASP's may not where its spheres overlap far.", "values": [{"distance_Å": 0.9, "all_electrons_eV": 230.3, "VASP_eV": {"P and Pb at 400 eV": 134.5, "P and Pb_d at 400 eV": 177.7, "P_h and Pb_sv_GW at 900 eV": 161.2}, "error_in_%": {"P and Pb at 400 eV": -41.6, "P and Pb_d at 400 eV": -22.9, "P_h and Pb_sv_GW at 900 eV": -30.0}}, {"distance_Å": 1.0, "all_electrons_eV": 145.3, "VASP_eV": {"P and Pb at 400 eV": 102.3, "P and Pb_d at 400 eV": 125.1, "P_h and Pb_sv_GW at 900 eV": 117.0}, "error_in_%": {"P and Pb at 400 eV": -29.6, "P and Pb_d at 400 eV": -13.9, "P_h and Pb_sv_GW at 900 eV": -19.5}}, {"distance_Å": 1.1, "all_electrons_eV": 93.59, "VASP_eV": {"P and Pb at 400 eV": 76.63, "P and Pb_d at 400 eV": 87.81, "P_h and Pb_sv_GW at 900 eV": 83.73}, "error_in_%": {"P and Pb at 400 eV": -18.1, "P and Pb_d at 400 eV": -6.2, "P_h and Pb_sv_GW at 900 eV": -10.5}}, {"distance_Å": 1.2, "all_electrons_eV": 60.96, "VASP_eV": {"P and Pb at 400 eV": 56.24, "P and Pb_d at 400 eV": 60.73, "P_h and Pb_sv_GW at 900 eV": 58.21}, "error_in_%": {"P and Pb at 400 eV": -7.7, "P and Pb_d at 400 eV": -0.4, "P_h and Pb_sv_GW at 900 eV": -4.5}}, {"distance_Å": 1.3, "all_electrons_eV": 39.58, "VASP_eV": {"P and Pb at 400 eV": 40.05, "P and Pb_d at 400 eV": 40.64, "P_h and Pb_sv_GW at 900 eV": 39.06}, "error_in_%": {"P and Pb at 400 eV": 1.2, "P and Pb_d at 400 eV": 2.7, "P_h and Pb_sv_GW at 900 eV": -1.3}}, {"distance_Å": 1.4, "all_electrons_eV": 25.16, "VASP_eV": {"P and Pb at 400 eV": 27.26, "P and Pb_d at 400 eV": 25.91, "P_h and Pb_sv_GW at 900 eV": 25.15}, "error_in_%": {"P and Pb at 400 eV": 8.3, "P and Pb_d at 400 eV": 3.0, "P_h and Pb_sv_GW at 900 eV": 0.0}}, {"distance_Å": 1.5, "all_electrons_eV": 15.29, "VASP_eV": {"P and Pb at 400 eV": 17.43, "P and Pb_d at 400 eV": 15.55, "P_h and Pb_sv_GW at 900 eV": 15.33}, "error_in_%": {"P and Pb at 400 eV": 14.0, "P and Pb_d at 400 eV": 1.7, "P_h and Pb_sv_GW at 900 eV": 0.3}}, {"distance_Å": 1.6, "all_electrons_eV": 8.523, "VASP_eV": {"P and Pb at 400 eV": 10.17, "P and Pb_d at 400 eV": 8.516, "P_h and Pb_sv_GW at 900 eV": 8.544}, "error_in_%": {"P and Pb at 400 eV": 19.3, "P and Pb_d at 400 eV": -0.1, "P_h and Pb_sv_GW at 900 eV": 0.2}}, {"distance_Å": 1.8, "all_electrons_eV": 0.833, "VASP_eV": {"P and Pb at 400 eV": 1.569, "P and Pb_d at 400 eV": 0.743, "P_h and Pb_sv_GW at 900 eV": 0.833}}, {"distance_Å": 2.0, "all_electrons_eV": -2.517, "VASP_eV": {"P and Pb at 400 eV": -2.187, "P and Pb_d at 400 eV": -2.561, "P_h and Pb_sv_GW at 900 eV": -2.518}}, {"distance_Å": 2.2, "all_electrons_eV": -3.825, "VASP_eV": {"P and Pb at 400 eV": -3.682, "P and Pb_d at 400 eV": -3.839, "P_h and Pb_sv_GW at 900 eV": -3.828}}]}, "run_times": ["a free atom's levels in PySCF, in r²SCAN and then Hartree–Fock, to choose its frozen core, 2 runs (1 atoms): 3 to 9 s each on 16 vCPUs (AMD EPYC).", "all-electron runs of a free atom in PySCF: a search of its configurations in r²SCAN, and then LDA, PBE0, ωB97M-V, Hartree–Fock, MP2 and CCSD(T), 2 runs (1 atoms): 6 to 84 s each on 16 vCPUs (AMD EPYC).", "all-electron runs of the pair at each distance in PySCF: a search of its configurations in r²SCAN, and then LDA, PBE0, ωB97M-V, Hartree–Fock, MP2 and CCSD(T) (2 atoms): 2,977 s on 32 vCPUs (Intel Xeon).", "a search of the pair's configurations, in all-electron Hartree–Fock in PySCF (2 atoms): 2,438 s on 16 vCPUs (Intel Xeon).", "all-electron r²SCAN single points without spin in PySCF, of the pair and its atoms (2 atoms): 138 s on 16 vCPUs (AMD EPYC)."]}